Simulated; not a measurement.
{"material": "amorphous Si₈₉Al₁₁ oxynitride with 66% N", "family": "silicate glasses and oxynitrides", "design": {"base": "Si", "second": "Al", "second_percent": 11, "third": null, "third_percent": 0, "fourth": null, "fourth_percent": 0, "nitrogen": 66}, "nominal_atomic_percent": {"Al": 4.47, "N": 39.2, "O": 20.19, "Si": 36.14}, "method": "One cell of this glass, which learned potentials quenched from the melt and DFT then relaxed. One cell's values scatter about the glass's. Springs kept the hot anions from pairing. So fast a quench leaves more disorder than a real glass has, and the composition may really crystallise or unmix. VASP then calculated the cells in r²SCAN+rVV10 at one k-point, without spin. A cell counts as relaxed if no force is over 0.15 eV/Å. A learned potential proposes how the ions follow a strain or a field, and directions in which it slides are pinned. That can leave one cell's modulus a fifth too high. The moduli are Voigt's averages, an upper bound. Neighbours are counted within 1.32 times the cation's usual distance to its three nearest anions, and their means are over the cations. The mean bond length averages each kind of bond's median. The formation energy is from the elements' crystals and molecules, whose runs had their own cutoff and k-meshes, with no correction. The electrons' responses are plain r²SCAN's. The spectrum is of independent electrons on a finer mesh, with the empty bands raised by HSE06's shift. Tauc's line is fitted where α is 30,000 to 200,000 per cm, and no gap is given where it ends well below the cells' lowest transitions. The index is at 633 nm, from ε∞ in a finite field, with that spectrum's dispersion.", "check_against_measurements": {"summary": "Against measurements on dense films and bulk glasses of oxides and oxynitrides, this method's mean error, and its root-mean-square error in a change, were: density 1% low and 5% (45 cases); Young's modulus 18% low and 21% (29 cases); index 1% high and 3% (34 cases); dielectric constant κ 3% low and 37% (76 cases); Tauc gap 13% low and 23% (31 cases, and 1 with no value). Over amorphous materials of all sorts, they were 1% high and 2% for 50 bond lengths, and 1% high and 13% for 53 coordination numbers. No formation energy or thermal conductivity was compared.", "properties": {"density": {"bar": "met", "least_change_taken_as_resolved": "12%"}, "Young's modulus": {"bar": "missed, with an error in a change of 21% (23% among films), against a bar of 11% and 64% for predicting no change", "least_change_taken_as_resolved": "26%"}, "refractive index": {"bar": "missed, with an error in a change of 4.1% among films, against a bar of 3.5% and 19% for predicting no change", "least_change_taken_as_resolved": "7%"}, "dielectric constant κ": {"bar": "missed, with an error in a change of 37% (45% among films), against a bar of 15% and 90% for predicting no change", "least_change_taken_as_resolved": "45%"}, "Tauc gap": {"bar": "missed, with an error in a change of 23%, against a bar of 9% and 39% for predicting no change", "least_change_taken_as_resolved": "26%"}, "mean bond length": {"bar": "missed, with an error in a change of 2.7% among films, against a bar of 2% and 22% for predicting no change", "least_change_taken_as_resolved": "4%"}, "mean coordination number": {"bar": "missed, with an error in a change of 13% (15% among films), against a bar of 10% and 69% for predicting no change", "least_change_taken_as_resolved": "17%"}}}, "atoms_in_the_cell": {"Al": 4, "N": 40, "O": 20, "Si": 37}, "density_g_per_cm3": 2.939, "youngs_modulus_gpa": 201.351, "mean_coordination": 4.0, "mean_bond_length_angstrom": 1.723, "formation_energy_ev_per_atom": -1.625, "static_dielectric_constant": 7.576, "refractive_index": 1.892, "tauc_gap_ev": 4.825, "bulk_modulus_gpa": 131.713, "shear_modulus_gpa": 80.85, "electronic_dielectric_constant": 3.495, "hse06_gap_between_levels_at_gamma_ev": 4.418, "failures": [], "structure_from_the_learned_potential": {"cubic_cell_side_angstrom": 10.472, "positions_angstrom": {"Al": [[1.65, 5.964, 6.006], [5.194, 8.667, 6.224], [7.475, 2.829, 5.184], [1.826, 0.849, 5.855]], "N": [[5.197, 0.238, 1.39], [6.541, 5.574, 9.587], [7.145, 9.382, 10.136], [0.818, 2.458, 5.62], [1.357, 2.77, 0.665], [2.482, 4.534, 6.807], [9.115, 2.632, 1.218], [10.173, 5.479, 7.818], [2.371, 3.48, 4.011], [10.306, 4.262, 2.949], [0.255, 2.815, 8.442], [3.84, 6.477, 8.685], [6.464, 2.596, 2.581], [7.609, 4.87, 1.67], [6.332, 7.978, 7.761], [9.511, 9.426, 3.093], [8.064, 6.322, 6.247], [6.979, 4.525, 4.485], [5.965, 2.498, 6.199], [0.091, 5.519, 5.208], [5.706, 5.287, 6.964], [2.224, 9.231, 9.685], [7.93, 0.892, 4.751], [3.477, 8.401, 5.692], [1.286, 9.899, 4.856], [1.069, 7.593, 6.78], [3.337, 1.816, 6.092], [5.623, 7.169, 5.019], [7.128, 8.976, 2.712], [2.155, 4.296, 9.462], [10.358, 4.953, 0.276], [9.079, 7.892, 8.461], [2.71, 5.008, 1.683], [8.842, 3.498, 6.319], [4.833, 4.912, 2.789], [3.011, 7.279, 0.806], [1.552, 9.377, 2.013], [8.241, 7.319, 0.865], [4.624, 9.893, 8.531], [0.462, 1.409, 2.975]], "O": [[4.737, 1.233, 3.984], [6.709, 2.626, 10.397], [2.109, 10.142, 7.217], [2.618, 1.385, 9.049], [8.297, 8.995, 6.065], [9.017, 6.717, 3.321], [1.207, 6.932, 9.347], [4.362, 3.613, 8.379], [0.305, 0.582, 0.282], [8.548, 3.927, 9.257], [7.271, 0.104, 7.748], [5.549, 6.762, 1.193], [3.829, 2.502, 1.953], [3.678, 7.493, 3.011], [5.503, 10.317, 5.894], [9.524, 0.88, 6.885], [2.892, 6.008, 4.79], [1.047, 6.907, 2.921], [10.102, 8.771, 0.157], [7.813, 0.587, 1.739]], "Si": [[8.632, 8.389, 10.06], [2.504, 3.252, 5.732], [6.982, 6.159, 0.689], [5.595, 6.379, 8.329], [5.022, 1.513, 2.427], [7.492, 2.189, 1.288], [1.92, 8.855, 6.094], [6.551, 9.825, 1.279], [0.613, 10.118, 3.318], [4.896, 1.309, 5.595], [6.969, 3.829, 9.282], [6.434, 4.298, 2.905], [0.156, 7.102, 8.124], [5.71, 3.617, 7.431], [1.561, 4.483, 0.578], [9.289, 4.296, 1.51], [1.002, 9.605, 0.37], [3.059, 10.337, 8.679], [10.409, 5.897, 3.609], [4.09, 6.183, 1.748], [0.148, 1.815, 1.31], [1.663, 2.609, 9.437], [3.967, 7.157, 4.659], [3.433, 3.872, 2.714], [10.082, 4.354, 9.09], [10.042, 2.435, 6.892], [2.708, 7.513, 9.661], [8.562, 8.026, 2.476], [8.152, 0.133, 6.347], [7.999, 7.766, 7.117], [6.238, 9.645, 8.646], [8.07, 10.344, 3.366], [9.336, 5.158, 6.324], [0.74, 2.928, 3.833], [6.545, 5.826, 5.52], [3.235, 4.805, 8.29], [2.205, 7.82, 2.201]]}}, "structure_relaxed_by_dft": {"cubic_cell_side_angstrom": 10.463, "positions_angstrom": {"Al": [[1.72, 5.916, 6.006], [5.185, 8.684, 6.271], [7.511, 2.841, 5.102], [1.811, 0.816, 5.87]], "N": [[5.267, 0.286, 1.314], [6.45, 5.702, 9.675], [7.147, 9.335, 10.141], [0.829, 2.437, 5.635], [1.301, 2.762, 0.677], [2.622, 4.473, 6.809], [9.038, 2.611, 1.189], [10.175, 5.442, 7.802], [2.362, 3.44, 3.995], [10.281, 4.249, 2.922], [0.19, 2.809, 8.466], [3.866, 6.462, 8.665], [6.441, 2.564, 2.617], [7.511, 4.792, 1.379], [6.36, 7.963, 7.753], [9.506, 9.388, 3.144], [8.137, 6.352, 6.188], [7.038, 4.573, 4.376], [5.911, 2.531, 6.05], [0.167, 5.451, 5.188], [5.861, 5.297, 6.938], [2.231, 9.225, 9.679], [7.921, 0.912, 4.762], [3.486, 8.406, 5.703], [1.271, 9.873, 4.869], [1.101, 7.534, 6.776], [3.344, 1.767, 6.101], [5.646, 7.193, 5.021], [7.106, 8.947, 2.764], [2.237, 4.217, 9.487], [10.304, 4.924, 0.216], [9.099, 7.862, 8.469], [2.646, 5.022, 1.69], [8.842, 3.491, 6.274], [4.797, 4.883, 2.736], [3.025, 7.297, 0.816], [1.564, 9.408, 2.022], [8.266, 7.353, 0.919], [4.616, 9.835, 8.435], [0.397, 1.398, 2.986]], "O": [[4.623, 1.155, 3.92], [6.621, 2.64, 10.424], [2.089, 10.11, 7.222], [2.601, 1.38, 9.023], [8.307, 9.013, 6.073], [8.988, 6.647, 3.31], [1.245, 6.874, 9.339], [4.574, 3.674, 8.434], [0.261, 0.567, 0.274], [8.35, 3.973, 9.123], [7.25, 0.133, 7.764], [5.531, 6.881, 1.377], [3.81, 2.502, 1.89], [3.637, 7.492, 3.038], [5.563, 10.302, 5.839], [9.516, 0.868, 6.897], [2.973, 5.973, 4.812], [1.031, 6.931, 2.936], [10.142, 8.718, 0.178], [7.847, 0.528, 1.773]], "Si": [[8.67, 8.386, 10.064], [2.503, 3.195, 5.714], [6.91, 6.376, 0.751], [5.602, 6.406, 8.301], [4.974, 1.492, 2.389], [7.431, 2.076, 1.319], [1.916, 8.822, 6.09], [6.569, 9.78, 1.303], [0.604, 10.105, 3.334], [4.861, 1.244, 5.518], [7.101, 4.159, 10.085], [6.367, 4.261, 2.87], [0.185, 7.058, 8.123], [5.41, 3.711, 7.062], [1.536, 4.472, 0.557], [9.315, 4.264, 1.478], [1.015, 9.604, 0.374], [3.051, 10.314, 8.656], [10.417, 5.876, 3.603], [4.038, 6.206, 1.794], [0.099, 1.791, 1.315], [1.622, 2.579, 9.444], [3.993, 7.176, 4.672], [3.38, 3.855, 2.671], [9.946, 4.322, 9.053], [10.019, 2.422, 6.891], [2.719, 7.512, 9.657], [8.567, 8.021, 2.538], [8.134, 0.151, 6.357], [8.037, 7.768, 7.105], [6.238, 9.632, 8.657], [8.064, 10.304, 3.421], [9.372, 5.145, 6.29], [0.717, 2.908, 3.835], [6.645, 5.89, 5.432], [3.276, 4.781, 8.342], [2.187, 7.842, 2.201]]}}, "run_times": ["melt and quench on the learned potential PET-MAD-S 1.6 (with VASP's single points, to correct its pressure), 6 runs (101 atoms): 3,361 to 6,770 s each on 4 vCPUs (AMD EPYC, Intel Xeon).", "r²SCAN+rVV10 relaxation in VASP, 6 runs (101 atoms): 186 to 2,233 s each on 16 vCPUs (AMD EPYC, Intel Xeon).", "r²SCAN response to a field in VASP, 4 runs (101 atoms): 856 to 2,700 s each on 16 vCPUs (AMD EPYC).", "r²SCAN+rVV10 force constants in VASP, 4 runs (101 atoms): 381 to 851 s each on 16 vCPUs (AMD EPYC).", "r²SCAN+rVV10 elastic constants in VASP, 6 runs (101 atoms): 582 to 1,763 s each on 16 vCPUs (AMD EPYC, Intel Xeon).", "HSE06 levels in VASP, 4 runs (101 atoms): 121 to 171 s each on 16 vCPUs (AMD EPYC).", "r²SCAN optical spectrum in VASP, 4 runs (101 atoms): 444 to 641 s each on 16 vCPUs (AMD EPYC)."]}